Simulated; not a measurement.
{"formula": "Tc", "space_group": "P6_3/mmc", "property": "the elastic constants, and the bulk, shear and Young's moduli", "method": {"name": "small strains, starting from the crystal as relaxed in LDA", "program": "our DFT code", "run_in": "LDA", "as_run": ["Our DFT code strained the relaxed crystal, in LDA."], "in_general": "The cell is strained slightly along each independent direction, its atoms are relaxed, and the elastic constants are read from the stresses, in the ground state's own method and magnetic order. The moduli are Hill's means for a dense polycrystal at 0 K. They say how a perfect crystal gives at first, and nothing of when it yields or breaks. Our DFT code, VASP or ABINIT gives the forces and stresses, and our own scripts fit the constants to them. Outside our DFT code they also relax the atoms, and they correct VASP's stress for its cutoff."}, "notes": ["Our DFT code strained the relaxed crystal, in LDA."], "structure": {"cell": {"a": 2.71, "c": 4.331}, "sites": [["Tc", "2c", "1/3", "2/3", 0.25]], "relaxed_in": "LDA", "starting_structure": "a measured one from the Crystallography Open Database"}, "values": {"bulk_modulus_in_GPa": 343, "shear_modulus_in_GPa": 157, "Young's_modulus_in_GPa": 408}, "notes_on_the_results": {"notes": ["Elastic constants in GPa (atoms relaxed under strains of about 2%, x along a and y in the plane of a and b): C₁₁ = 555, C₁₂ = 259, C₁₃ = 210, C₃₃ = 621, C₄₄ = 146.", "A polycrystal, by Hill's mean: bulk modulus 343 GPa, shear modulus 157 GPa, Young's modulus 408 GPa, Poisson's ratio 0.30."]}, "run_times": {"this_calculation": ["Our DFT code, LDA relaxation in a fixed cell for the elastic constants, 2 runs (2 atoms, 17,100 k-points, 1 step): 5 to 10 s each on 4 vCPUs.", "Our DFT code, LDA relaxation in a fixed cell for the elastic constants, 2 runs (2 atoms, 17,100 k-points): 50 s (8 steps) and 65 s (7 steps) on 16 vCPUs.", "Together these used 32 vCPU-minutes."]}}